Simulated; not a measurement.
{"formula": "NiZn2", "space_group": "Pnma", "property": "Bader charges", "method": {"name": "r²SCAN, with Bader's analysis of the density", "program": "our DFT code", "known_error": "In our tests on over 100 crystals, our DFT code's and VASP's mean charges of an element differed by 0.01 e in the median, and by about 0.3 e at most, in perchlorates, where our DFT code's match a calculation with all the electrons."}, "notes": ["A Bader charge is not an oxidation state: in a salt it's usually smaller, and in an alloy it also counts how the atoms share the space.", "Our own script averages the atoms' charges, and gives any maximum of the density on a bond between two like atoms of a non-metal or metalloid to those atoms.", "Electrons between the atoms, as in an electride, count as an atom's unless the density has a maximum there."], "values": {"mean_charges_e": {"Ni": -0.31, "Zn": 0.15}, "mean_basin_volumes_Å3": {"Ni": 12.7, "Zn": 12.1}}, "structure": {"cell": {"a": 4.678, "b": 4.123, "c": 7.63}, "sites": [["Ni", "4c", 0.1602, 0.25, 0.1549], ["Zn", "4c", 0.1381, 0.25, 0.8217], ["Zn", "4c", 0.1611, 0.25, 0.4805]], "relaxed_in": "r²SCAN", "starting_structure": "a calculated one from the Alexandria database"}, "ground_state": {"method": "r²SCAN", "program": "our DFT code", "energy_above_hull_meV_per_atom": 27, "magnetic_order": "none"}, "run_times": {"this_property": ["Our DFT code, r²SCAN single point with Bader charges (12 atoms, 576 k-points): 82 s on 4 vCPUs (Intel Xeon)."]}}